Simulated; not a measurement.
{"formula": "CaMgAu5", "space_group": "I-4m2", "property": "orbital make-up of the electronic states", "method": {"name": "r²SCAN, with Löwdin's projections of the states", "program": "our DFT code", "known_error": "In our tests on 61 crystals, our DFT code and VASP agreed within 0.05 eV on a centre and 1 point on a share nine times in ten, but another choice of orbitals often changes a share by 10 to 60% of itself, and typically moves a centre by 0.1 eV, or by 0.3 for an early metal's d and 0.7 for a metal's p."}, "notes": ["Our DFT code projects the states on free atoms' orbitals, made orthogonal by Löwdin's method, and our own script averages over energy, so counts and shares are approximate.", "A shell's centre is the mean energy of the middle 80% of its filled states, over all its element's atoms, and its marks are the means around their 10% and 90% points. Its count includes its share of the bonds, so a formally empty shell has one too.", "Energies are from the Fermi level, and states are counted down to −12 eV. A shell may have gaps between its marks, so its centre is a mean and needn't be a level. Weight in a distant band can pull a mark far out, and the centre too.", "Densities of states are of both spins, and are converged to about 5%, except beside narrow peaks and in dips. Those at the Fermi level are averaged over about 0.1 eV, so beside a steep edge they take in its tail.", "The empty d shell of Ca is projected on for the shares, and not for the counts.", "The d shell of Ca is wide enough to take in part of the neighbours' states, so its weight at the Fermi level can be too high.", "These states are calculated without spin–orbit coupling, which would split Au 5d."], "caution": "Some of these results are doubtful; see the notes after them.", "values": {"filled_shells": {"Au 5d": {"electrons_per_atom": 9.8, "centre_eV": -4.59, "lower_mark_eV": -6.1, "upper_mark_eV": -2.9}}, "states_at_the_fermi_level_per_eV_per_atom": 0.32, "mean_states_per_eV_per_atom_in_ranges_from_the_fermi_level": {"−1.5 to 0 eV": 0.28, "−0.3 to 0 eV": 0.34, "0 to 0.3 eV": 0.29, "0 to 1.5 eV": 0.34}, "shares_at_the_fermi_level_percent": {"Au 5d": 17, "Ca 3d": 15, "the rest": 67}, "states_at_the_fermi_level_per_eV_per_atom_of_its_element": {"Ca 3d": 0.34, "Au 5d": 0.078}}, "structure": {"cell": {"a": 7.115, "c": 5.367}, "sites": [["Ca", "2a", 0, 0, 0], ["Mg", "2c", 0, 0.5, 0.25], ["Au", "2d", 0, 0.5, 0.75], ["Au", "8g", 0.3021, 0.3021, 0]], "relaxed_in": "r²SCAN", "starting_structure": "a calculated one, made by putting other elements into a structure from the Materials Project or the Crystallography Open Database and relaxing it with the learned potential PET-OMat"}, "ground_state": {"method": "r²SCAN", "program": "our DFT code", "energy_above_hull_meV_per_atom": 0, "magnetic_order": "none"}, "notes_on_the_results": {"notes": ["Within 1.5 eV of the Fermi level the density of states, per eV and atom and averaged over about 0.1 eV, is highest (0.41) at +0.90 eV. Within 1.5 eV of the Fermi level it is lowest (0.19) at −0.60 eV.", "The rest of the states lies in shells that aren't named, such as most elements' outer s, or in no orbital, as between the atoms. At the Fermi level it is so large that the named shells are a poor description. Most metals' empty p shells aren't projected on, so their neighbours' counts and shares take in part of that weight."]}, "run_times": {"this_property": ["Our DFT code, r²SCAN single point with density of states, 2 runs (7 atoms, 8×8×8 k-mesh, 15×15×15 k-mesh for the density of states): 26 to 30 s each on 16 vCPUs (AMD EPYC).", "Of these, the runs added for the analysis of the shells (methods run: r²SCAN) used 6.9 vCPU-minutes.", "Of these, the runs added for the analysis of the Fermi level (methods run: r²SCAN) used 8.0 vCPU-minutes.", "A calculation may also rest on runs that weren't added for it."]}}